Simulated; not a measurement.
{"series": "Decomposition of M(MeCp)(chd) in the gas", "what_changes": "the metal M", "about": "These values are gathered from the members' own records, and the series may have further members that aren't given here. A pair of members is compared in the methods that have both. The methods disagree on it if two put it in opposite orders, each by more than any stated margin, and it's otherwise too close to tell if one is within that margin. Signs are counted likewise. A percentage is null where the mean size is within the margin. Agreement between methods doesn't show that they're right.", "quantities": [{"quantity": "log10 of the forward rate per second of the first step of decomposition, or of a ceiling on it, at 300 °C", "methods_and_checks": ["Single points in Gaussian bases in the DFT code, on PBE0-D3(BJ) structures, for the single steps that a search with the learned potential OrbMol-v2 found likeliest. Saddles have transition-state theory's rates, and bonds that break without one a ceiling, from rejoining at every collision. The rates are for 10 Pa of the vapour in 100 Pa of N2, and are forward ones alone, so less is lost where the products rejoin. Surfaces, chains and routes of several steps aren't counted, and can be far faster. Against 5 measured rates of silanes' and aluminium alkyls' eliminations at high pressure, the rates were off by a mean factor of 18.1 in ωB97M-V, 19.8 in PBE0-D3(BJ) and 86.0 in r²SCAN-D4. As free-energy barriers, in ωB97M-V, 8 differences between them of over 0.2 eV (0.68 on average) were 29% off, and 100% had the right sign. So ωB97M-V missed our pass mark (tenfold, with differences under 50% off and 85% right in sign). No transition metal's rate was checked, nor the slowing at low pressure."], "members": [{"member": "Rh(MeCp)(chd)", "note": "In ωB97M-V at 300 °C the fastest is Rh(MeCp)(chd) → Rh(MeCp) + chd, which has only a ceiling. It's for single molecules, with no oligomer counted. Its own record has doubts.", "ωB97M-V": -7.5, "PBE0-D3(BJ)": -9.3, "r²SCAN-D4": -11.2, "ωB97M(2)": -13.4, "CCSD(T)": -12.2}, {"member": "Ir(MeCp)(chd)", "note": "In ωB97M-V at 300 °C the fastest is Ir(MeCp)(chd) → IrH(chd) + cyclo[C(CH2)CHCHCHCH], which has only a ceiling. It's for single molecules, with no oligomer counted. Its own record has doubts.", "ωB97M-V": -14.9, "PBE0-D3(BJ)": -14.8, "r²SCAN-D4": -12.8, "ωB97M(2)": -16.7, "CCSD(T)": -13.8}], "agreement": {"margin": 0.5, "all methods": {"on_each_member's_sign": {"agree": 2, "disagree": 0}, "on_each_pair's_order": {"agree": 1, "disagree": 0}}, "PBE0-D3(BJ) against ωB97M-V": {"on_each_member's_sign": {"agree": 2, "disagree": 0}, "on_each_pair's_order": {"agree": 1, "disagree": 0}, "mean_difference": -0.85, "mean_absolute_difference_as_percent_of_the_mean_size": 8.5, "mean_absolute_difference_in_changes_between_members_as_percent_of_their_mean_size": 25.7}, "r²SCAN-D4 against ωB97M-V": {"on_each_member's_sign": {"agree": 2, "disagree": 0}, "on_each_pair's_order": {"agree": 1, "disagree": 0}, "mean_difference": -0.8, "mean_absolute_difference_as_percent_of_the_mean_size": 25.9, "mean_absolute_difference_in_changes_between_members_as_percent_of_their_mean_size": 78.4}, "ωB97M(2) against ωB97M-V": {"on_each_member's_sign": {"agree": 2, "disagree": 0}, "on_each_pair's_order": {"agree": 1, "disagree": 0}, "mean_difference": -3.85, "mean_absolute_difference_as_percent_of_the_mean_size": 34.4, "mean_absolute_difference_in_changes_between_members_as_percent_of_their_mean_size": 55.4}, "CCSD(T) against ωB97M-V": {"on_each_member's_sign": {"agree": 2, "disagree": 0}, "on_each_pair's_order": {"agree": 1, "disagree": 0}, "mean_difference": -1.8, "mean_absolute_difference_as_percent_of_the_mean_size": 25.9, "mean_absolute_difference_in_changes_between_members_as_percent_of_their_mean_size": 78.4}}}]}